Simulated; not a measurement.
{"formula": "Er6MnBi2", "space_group": "P-62m", "property": "surface energy and work function", "of": {"face": "(1 0 -1 0)", "termination": "Er, with Bi at 0.45 Å beneath it as cut"}, "method": {"name": "r²SCAN+rVV10 on a slab", "program": "our DFT code", "known_error": "In our r²SCAN tests on four faces of Fe and Ni, work functions were 0.25 to 1.0 eV too low, and Fe's mean surface energy matched measurement; other magnets' are untested."}, "notes": ["The slab was started in the crystal's magnetic order, and no other was tried at the face.", "The surface stress is rough: in our test on one face of a metal, it went from 0.8 to 1.9 N/m with the mesh and the thickness.", "The moments are sizes, for each element's outermost atoms, however deep those lie. Each is within a sphere whose radius is about 0.4 of its atom's shortest bond, so a change in that bond at the face changes the value by that alone.", "The cut breaks 17.2 Er–Bi (3.17 to 3.29 Å) and 11.4 Er–Er (3.67 Å) bonds per nm², for the two new faces together.", "The slab is bare and stoichiometric. A learned potential (PET-OMat) chose its cut and starting positions, from which r²SCAN+rVV10 relaxed it. A reconstruction may have been missed, and no other thickness was tried.", "The values leave out spin–orbit coupling.", "The remaining notes are on the crystal's structure and ground state.", "Er is calculated as trivalent, with its 4f electrons held in the core, so their moment and levels are left out. Its PAW file is pslibrary's, regenerated with an added f projector that was set by agreement with VASP.", "The ground state's values with spin–orbit coupling are our DFT code's without it, plus the changes that VASP finds in r²SCAN, since our DFT code can't add it with our PAW files that hold 4f electrons in the core.", "r²SCAN+rVV10 can give a metal moments that are too large, or that the real one lacks, and can choose the wrong order."], "structure": {"cell": {"a": 8.113, "c": 4.307}, "sites": [["Er", "3f", 0.3975, 0, 0], ["Er", "3g", 0.7635, 0, 0.5], ["Mn", "1a", 0, 0, 0], ["Bi", "2d", "1/3", "2/3", 0.5]], "relaxed_in": "r²SCAN+rVV10", "starting_structure": "a calculated one from the Materials Project", "slab": {"atoms": 18, "thickness_A": 14.1, "surface_cell": {"a": 4.31, "b": 8.11, "gamma": 90.0}}}, "values": {"surface_energy_J_per_m2": 1.08, "work_function_eV": 3.42, "tensile_surface_stress_averaged_over_directions_N_per_m": 0.3, "outer_atoms_move_out_from_slab_middle_A": {"Er": -0.21}, "moment_within_spheres_of_topmost_atoms_μB": {"Er": 0.15, "Mn": 3.52}, "their_moment_within_spheres_in_the_crystal_μB": {"Er": 0.33, "Mn": 3.61}}, "ground_state": {"method": "r²SCAN+rVV10", "program": "our DFT code", "energy_above_hull_meV_per_atom": 0, "magnetic_order_without_4f_moments": "ferrimagnetic"}, "run_times": {"this_property": ["The learned potential PET-OMat, first guess at the structure, which DFT may not use (9 atoms): 8 s on 4 vCPUs (AMD EPYC).", "The learned potential PET-OMat, screening and relaxations of candidate slabs, 3 runs (at most 96 atoms): from 20 s (1 face) to 3.1 min (10 faces) on 16 vCPUs, summing to 4.0 min.", "Our DFT code, r²SCAN+rVV10 relaxation in a fixed cell, 3 runs (spin-polarised, cell with vacuum): from 78 s (18 atoms, 45 k-points, 5 steps) to 3.9 min (27 atoms, 27 k-points, 5 steps) on 16 vCPUs (AMD EPYC), summing to 7.1 min.", "Our DFT code, r²SCAN+rVV10 single point, 4 runs (spin-polarised): from 79 s (9 atoms, 832 k-points) to 5.5 min (27 atoms, 52 k-points, cell with vacuum) on 16 vCPUs (AMD EPYC), summing to 11 min.", "Our DFT code, r²SCAN+rVV10 single point, 2 runs (9 atoms, spin-polarised): 2.2 min (784 k-points) and 6.0 min (910 k-points) on 4 vCPUs (Intel Xeon 6975P-C).", "Together these used 6.5 vCPU-hours.", "These runs were for 3 cuts of its faces together."]}}